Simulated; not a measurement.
{"formula": "LaCu3", "space_group": "Pmmn", "property": "electric field gradients and quadrupole couplings", "method": {"name": "r²SCAN", "program": "dft", "known_error": "In our tests on 74 crystals, 83 quadrupole couplings of various elements lay typically 10% from the measured ones, and within 25% four times in five, though small ones can be far off."}, "notes": ["The gradients are for atoms at rest. Vzz is the tensor's principal value of largest size. A coupling is the size of eQVzz/h, for the isotope's tabulated quadrupole moment Q (Stone, IAEA, INDC(NDS)-0833, 2021). A site's number counts its element's sites in the structure's order."], "caution": "Some of these results are doubtful; see the notes after them.", "values": {"sites": {"La": {"Vzz_1e21_V_per_m2": -6.13, "asymmetry": 0.03, "isotope": "139La", "quadrupole_coupling_size_MHz": 30.6, "highest_NQR_line_MHz": 6.55}, "Cu1": {"Vzz_1e21_V_per_m2": 3.72, "asymmetry": 0.72, "Vzz_axis": "along c", "isotope": "63Cu", "quadrupole_coupling_size_MHz": 19.8, "highest_NQR_line_MHz": 10.7}, "Cu2": {"Vzz_1e21_V_per_m2": 6.63, "asymmetry": 0.29, "Vzz_axis": "at 77° to its shortest bond (to Cu)", "isotope": "63Cu", "quadrupole_coupling_size_MHz": 35.3, "highest_NQR_line_MHz": 17.9}}}, "structure": {"origin_choice": 2, "cell": {"a": 4.229, "b": 6.335, "c": 5.499}, "sites": [["La", "2a", 0.25, 0.25, 0.1226], ["Cu", "2b", 0.25, 0.75, 0.3272], ["Cu", "4e", 0.25, 0.0506, 0.6163]], "relaxed_in": "r²SCAN", "starting_structure": "a calculated one from the Alexandria database"}, "ground_state": {"method": "r²SCAN", "program": "dft", "energy_above_hull_meV_per_atom": 42, "magnetic_order": "none"}, "notes_on_the_results": {"notes": ["By Löwdin's projections, Cu1's d orbitals hold 9.76 electrons, and dxy + dx²−y² − (dxz + dyz)/2 − dz² is −0.01, with z along the axis of Vzz; Cu2's d orbitals hold 9.74 electrons, and dxy + dx²−y² − (dxz + dyz)/2 − dz² is +0.01, with z along the axis of Vzz. These counts move charge from anions to cations, so they compare only between sites with like neighbours, and to about 0.03 electron. A positive imbalance makes Vzz more positive, but uneven p orbitals, which aren't counted, often outweigh it.", "At La, a coarser mesh of k-points may change the gradient by up to a quarter, or by 0.04 × 10²¹ V/m² where it is small.", "The remaining notes are on the crystal's structure and ground state.", "Another structure of this formula, one from Alexandria in space group Pnma, lies 19 meV per atom below the crystal."]}, "run_times": {"this_property": ["r²SCAN single point with electric field gradients, 2 runs (8 atoms): 17 s (1,232 k-points) and 61 s (2,700 k-points) on 16 vCPUs (Intel Xeon).", "r²SCAN single point (8 atoms, 630 k-points): 31 s on 4 vCPUs (Intel Xeon).", "Together these used 23 vCPU-minutes."]}}